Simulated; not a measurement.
{"material": "amorphous SiO₂/largely crystalline HfO₂ with an oxide layer of 75% Sc and 25% Ba", "family": "dipole layers between amorphous silica and largely crystalline hafnia", "design": {"dopant": "Ba", "codopant": "Sc", "share": 75}, "added_cations_1e14_per_cm2": {"Ba": 1.81, "Sc": 5.44}, "method": "Learned potentials made this structure. NEP89 quenched the two films, and PET-MAD relaxed them, and then, with every mass set to 25 u, melted the middle of the stack at 5000 K, held it at 3200 K for 4.5 ps, cooled it to 1400 K in 9 ps and then to 100 K, and relaxed it. r²SCAN at 500 eV (PAW, Γ point, dipole correction) then relaxed it for up to 12 steps, towards 0.12 eV/Å. Atoms tagged 0 stayed where the potentials put them, and those tagged 2 moved as one body. The undoped stacks' and crystalline oxides' values were calculated beforehand in the DFT code, with the same PAW files. A threshold shift is the vacuum step of a blank, which is the same stack with a layer of HfO₂, less this stack's.", "check_against_measurements": "This method missed its check: for six elements, differences between mean shifts were 0.32 V off, where 0.25 was allowed and predicting no change gives 0.44. That supports a large change's direction, and not its size. The other quantities are unchecked. No measured shift was compared for Ba. Measured with Sc alone, in other stacks: −0.05 V for a whole film of its oxide, with fixed charge taken out (Adachi et al., ECS Transactions 11(4), 157, 2007).", "limits": "There is no silicon channel, gate metal or fixed charge, and the layer was put at the interface by hand. The potentials have no explicit long-range electrostatics. PET-MAD's energies favour large dipoles more than r²SCAN's do, so it probably exaggerates differences between layers. The slab's free faces can set its gap. The melt's height is fixed by an assumed volume for each oxide, which the added thickness mostly repeats.", "note": "This is one small glass. Its step scatters from glass to glass by 0.6 to 1.2 V, depending on the layer, so only the mean of many is a prediction. A state's shares are as the DFT code divides it among the atoms, and another division would give other shares.", "zero_of_the_shifts": "The blank only adds HfO₂ to HfO₂, which should shift nothing, yet its vacuum step lies 0.26 ± 0.05 V from that of the stack with no layer, for an unknown cause. So the zero of these shifts is unsure by about that much, and those from the blank were mostly more negative than the measured ones.", "threshold_shift_of_all_cells_V": {"mean": -0.555, "standard_error": 0.081, "cells": 128, "mean_from_the_stack_with_no_layer": -0.291}, "r2SCAN": {"vacuum_step_hafnia_less_silica_eV": -1.442, "slab_gap_eV": 3.495, "highest_filled_state_shares": {"Si": 0.04, "O": 0.94, "Hf": 0.0, "Ba": 0.03, "Sc": 0.0}, "lowest_empty_state_shares": {"Si": 0.0, "O": 0.38, "Hf": 0.52, "Ba": 0.0, "Sc": 0.1}, "threshold_shift_V": -0.174, "largest_force_left_eV_per_angstrom": 0.114, "dopants": {"Ba": {"effective_coordination_number": 6.55, "oxygen_bond_angstrom": 2.714, "share_of_its_oxygens_on_Si": 0.5, "share_of_its_oxygens_on_Hf": 0.62}, "Sc": {"effective_coordination_number": 5.15, "oxygen_bond_angstrom": 2.071, "share_of_its_oxygens_on_Si": 0.42, "share_of_its_oxygens_on_Hf": 0.81}}, "Si_O_Si_bridges": 41, "oxygens_on_one_Si": 14, "O_O_bonds": 0}, "structure_from_the_learned_potentials": {"cell_angstrom": [10.5, 10.5, 29.0], "elements": "Si O Si O O O O O O Si O O O O Si Si O Si O Si O O O O Si O Si Si O O Si O O Si Si Si O O O Si O Si O O O Si Si Si Si O O O O O O O O O O O Si Si O O Si O O Si O O O O Hf O O O O O O O O O O O Hf Hf Hf O Hf O O O O O Hf Hf O O Hf O Hf O O O Hf O O O O Hf Hf O O Hf O O O O Hf Hf O O Hf Hf O O Hf O O Hf O O O Hf Hf O O O Hf O Hf O Hf O O Ba Sc O O O Sc O Sc O Ba Sc O Sc O O Sc O O", "tags": "1110101011001010111000011000011000001001101011011110011011100010000111001111212221121112122211122121222212112221222121112112111221111221122122221111111111111111111", "positions_angstrom": [[6.946, 7.961, 10.164], [0.74, 2.521, 12.867], [2.707, 8.143, 11.881], [9.895, 1.526, 6.248], [8.434, 7.432, 14.049], [2.95, 8.216, 5.526], [3.678, 2.093, 12.484], [3.954, 6.67, 8.951], [2.083, 2.343, 10.38], [10.033, 1.774, 12.132], [7.539, 0.433, 5.48], [5.524, 9.154, 5.451], [1.58, 6.923, 11.908], [8.316, 4.594, 7.892], [4.329, 2.633, 13.861], [4.426, 3.384, 8.774], [7.966, 5.185, 16.161], [7.144, 5.03, 8.923], [10.44, 1.101, 10.625], [0.412, 2.685, 6.791], [1.203, 8.597, 7.437], [1.874, 0.763, 8.416], [1.94, 2.366, 6.375], [7.027, 6.675, 9.14], [8.77, 4.414, 11.547], [10.326, 4.081, 6.226], [7.068, 9.426, 5.921], [8.041, 10.284, 8.521], [0.317, 2.795, 8.42], [5.447, 8.511, 10.09], [9.124, 3.989, 16.223], [9.375, 7.399, 7.472], [2.1, 6.208, 7.02], [9.219, 7.242, 5.854], [4.06, 9.236, 6.181], [2.875, 1.327, 7.226], [9.366, 6.433, 17.875], [3.12, 4.274, 8.446], [8.546, 5.795, 5.529], [7.386, 6.597, 13.141], [7.774, 9.421, 9.948], [1.636, 7.568, 6.248], [8.094, 5.155, 12.817], [5.764, 4.244, 8.421], [7.715, 4.537, 10.345], [3.174, 3.056, 11.272], [8.265, 1.59, 6.357], [4.13, 8.252, 9.221], [1.307, 5.516, 11.127], [4.513, 3.175, 10.369], [5.552, 2.075, 14.804], [0.289, 7.352, 5.321], [3.415, 0.221, 6.182], [10.279, 5.029, 11.372], [2.985, 8.634, 10.34], [9.588, 9.929, 8.185], [9.338, 3.608, 17.796], [2.084, 9.315, 12.821], [3.129, 2.36, 14.949], [7.849, 1.303, 7.935], [10.303, 8.498, 8.235], [2.657, 5.803, 8.495], [1.464, 5.805, 9.561], [7.112, 9.356, 7.553], [8.732, 4.411, 6.348], [4.313, 8.902, 7.732], [8.168, 8.371, 5.32], [0.975, 1.687, 9.446], [8.857, 2.837, 11.826], [10.423, 8.115, 9.769], [4.19, 2.051, 7.871], [7.878, 3.098, 5.855], [4.275, 1.575, 16.528], [7.585, 3.349, 19.595], [0.194, 7.572, 15.901], [0.697, 1.494, 19.559], [0.724, 4.301, 23.679], [5.837, 0.65, 17.811], [4.226, 4.302, 23.679], [0.725, 9.55, 23.68], [9.477, 1.892, 21.67], [0.687, 5.842, 20.079], [0.039, 4.494, 15.65], [7.726, 9.549, 23.679], [9.066, 0.96, 15.216], [4.26, 4.572, 17.993], [5.836, 7.137, 19.525], [4.227, 9.55, 23.679], [2.402, 6.835, 19.528], [5.976, 9.867, 21.86], [5.974, 1.894, 21.67], [9.477, 9.867, 21.859], [6.238, 9.072, 19.371], [4.87, 4.116, 13.571], [1.519, 6.109, 16.009], [2.475, 8.4, 23.25], [4.222, 7.11, 23.617], [3.96, 7.639, 12.816], [9.477, 3.15, 23.252], [7.694, 0.788, 19.915], [4.226, 5.735, 22.149], [7.728, 4.301, 23.68], [7.728, 7.108, 23.62], [4.227, 1.86, 23.627], [7.622, 9.845, 18.023], [2.476, 4.619, 21.861], [2.432, 5.719, 17.793], [6.005, 5.632, 18.217], [9.477, 4.614, 21.857], [5.976, 3.15, 23.253], [9.477, 8.399, 23.251], [5.643, 3.086, 17.385], [0.726, 7.108, 23.624], [4.227, 0.488, 22.154], [2.47, 7.146, 21.666], [2.99, 0.526, 17.956], [0.727, 1.859, 23.625], [8.708, 9.608, 15.969], [9.772, 7.345, 19.582], [8.663, 7.437, 16.074], [2.478, 1.897, 21.672], [4.277, 0.676, 20.071], [9.221, 2.055, 19.26], [2.476, 3.152, 23.254], [4.065, 10.244, 15.707], [7.153, 8.019, 17.229], [2.703, 1.941, 19.388], [5.977, 4.618, 21.862], [5.977, 7.143, 21.668], [6.012, 2.098, 19.451], [9.171, 9.11, 18.952], [4.201, 5.833, 20.039], [8.859, 1.033, 17.58], [7.727, 0.485, 22.152], [0.726, 5.737, 22.15], [1.104, 8.273, 19.247], [4.334, 3.227, 19.685], [7.726, 1.858, 23.622], [0.728, 0.487, 22.153], [4.593, 5.037, 16.006], [7.728, 5.734, 22.15], [9.479, 7.143, 21.668], [5.976, 8.4, 23.25], [2.477, 9.871, 21.862], [8.319, 2.854, 15.362], [9.929, 8.777, 12.0], [3.378, 9.012, 14.38], [2.513, 4.512, 11.647], [2.958, 7.371, 15.36], [9.359, 0.686, 13.174], [1.276, 3.098, 14.638], [2.952, 2.957, 17.606], [4.033, 5.924, 14.158], [7.31, 7.45, 11.693], [0.747, 9.909, 17.358], [4.489, 9.792, 18.593], [2.203, 4.985, 14.505], [6.208, 4.174, 15.302], [6.11, 6.269, 14.056], [7.787, 6.321, 20.016], [7.886, 5.048, 18.434], [0.353, 1.461, 15.556], [3.978, 7.94, 18.761]]}, "structure_after_r2SCAN": {"cell_angstrom": [10.5, 10.5, 29.0], "elements": "Si O Si O O O O O O Si O O O O Si Si O Si O Si O O O O Si O Si Si O O Si O O Si Si Si O O O Si O Si O O O Si Si Si Si O O O O O O O O O O O Si Si O O Si O O Si O O O O Hf O O O O O O O O O O O Hf Hf Hf O Hf O O O O O Hf Hf O O Hf O Hf O O O Hf O O O O Hf Hf O O Hf O O O O Hf Hf O O Hf Hf O O Hf O O Hf O O O Hf Hf O O O Hf O Hf O Hf O O Ba Sc O O O Sc O Sc O Ba Sc O Sc O O Sc O O", "tags": "1110101011001010111000011000011000001001101011011110011011100010000111001111212221121112122211122121222212112221222121112112111221111221122122221111111111111111111", "positions_angstrom": [[6.937, 7.992, 10.085], [0.773, 2.7, 12.738], [2.661, 8.297, 11.765], [9.895, 1.526, 6.248], [8.459, 7.655, 13.925], [2.95, 8.216, 5.526], [3.677, 2.217, 12.462], [3.954, 6.67, 8.951], [2.106, 2.356, 10.34], [10.052, 1.913, 12.073], [7.539, 0.433, 5.48], [5.524, 9.154, 5.451], [1.603, 7.033, 11.854], [8.316, 4.594, 7.892], [4.365, 2.949, 13.721], [4.426, 3.384, 8.774], [7.994, 5.585, 16.002], [7.129, 5.068, 8.894], [10.434, 1.157, 10.611], [0.412, 2.685, 6.791], [1.203, 8.597, 7.437], [1.874, 0.763, 8.416], [1.94, 2.366, 6.375], [6.996, 6.721, 9.042], [8.75, 4.543, 11.531], [10.326, 4.081, 6.226], [7.068, 9.426, 5.921], [8.041, 10.284, 8.521], [0.317, 2.795, 8.42], [5.43, 8.522, 10.076], [9.147, 4.394, 16.007], [9.375, 7.399, 7.472], [2.1, 6.208, 7.02], [9.219, 7.242, 5.854], [4.06, 9.236, 6.181], [2.875, 1.327, 7.226], [9.501, 6.836, 17.642], [3.12, 4.274, 8.446], [8.546, 5.795, 5.529], [7.432, 6.753, 13.064], [7.746, 9.473, 9.938], [1.636, 7.568, 6.248], [8.087, 5.266, 12.831], [5.764, 4.244, 8.421], [7.673, 4.668, 10.354], [3.144, 3.135, 11.23], [8.265, 1.59, 6.357], [4.121, 8.258, 9.197], [1.277, 5.63, 11.089], [4.512, 3.218, 10.366], [5.593, 2.427, 14.661], [0.289, 7.352, 5.321], [3.415, 0.221, 6.182], [10.244, 5.192, 11.375], [2.939, 8.724, 10.217], [9.588, 9.929, 8.185], [9.42, 4.012, 17.571], [2.014, 9.489, 12.66], [3.162, 2.831, 14.83], [7.849, 1.303, 7.935], [10.303, 8.498, 8.235], [2.657, 5.803, 8.495], [1.43, 5.851, 9.514], [7.112, 9.356, 7.553], [8.732, 4.411, 6.348], [4.313, 8.902, 7.732], [8.168, 8.371, 5.32], [0.984, 1.698, 9.432], [8.868, 2.965, 11.756], [10.402, 8.118, 9.767], [4.19, 2.051, 7.871], [7.878, 3.098, 5.855], [4.277, 1.971, 16.348], [7.66, 3.779, 19.376], [0.207, 8.017, 15.646], [0.739, 1.907, 19.376], [0.795, 4.823, 23.425], [5.867, 1.011, 17.546], [4.296, 4.824, 23.425], [0.796, 10.073, 23.425], [9.548, 2.414, 21.416], [0.77, 6.331, 19.834], [0.034, 4.902, 15.387], [7.796, 10.072, 23.424], [9.028, 1.35, 15.139], [4.295, 5.003, 17.789], [5.944, 7.591, 19.202], [4.297, 10.072, 23.425], [2.491, 7.304, 19.267], [6.047, 10.39, 21.605], [6.045, 2.416, 21.416], [9.547, 10.389, 21.604], [6.265, 9.549, 19.219], [4.86, 4.419, 13.329], [1.509, 6.52, 15.801], [2.546, 8.922, 22.996], [4.293, 7.632, 23.363], [3.977, 7.905, 12.656], [9.547, 3.672, 22.998], [7.739, 1.233, 19.656], [4.297, 6.257, 21.895], [7.798, 4.823, 23.426], [7.799, 7.631, 23.366], [4.298, 2.382, 23.372], [7.647, 10.25, 17.865], [2.546, 5.141, 21.607], [2.467, 6.145, 17.562], [6.078, 5.961, 18.012], [9.547, 5.136, 21.603], [6.047, 3.672, 22.999], [9.547, 8.921, 22.996], [5.661, 3.447, 17.233], [0.796, 7.63, 23.369], [4.298, 1.01, 21.9], [2.541, 7.668, 21.412], [3.025, 0.951, 17.778], [0.797, 2.382, 23.371], [8.582, 9.955, 15.821], [9.858, 7.808, 19.335], [8.691, 7.84, 15.942], [2.548, 2.42, 21.417], [4.353, 1.176, 19.836], [9.275, 2.476, 19.024], [2.546, 3.674, 23.0], [3.961, 10.667, 15.456], [7.193, 8.298, 17.257], [2.738, 2.397, 19.182], [6.048, 5.14, 21.607], [6.047, 7.665, 21.413], [6.048, 2.568, 19.196], [9.275, 9.578, 18.711], [4.281, 6.328, 19.783], [8.877, 1.447, 17.339], [7.798, 1.007, 21.898], [0.796, 6.259, 21.896], [1.198, 8.738, 18.974], [4.37, 3.698, 19.489], [7.797, 2.381, 23.367], [0.798, 1.009, 21.899], [4.632, 5.362, 15.8], [7.799, 6.256, 21.896], [9.55, 7.665, 21.414], [6.046, 8.922, 22.995], [2.548, 10.393, 21.608], [8.312, 3.258, 15.174], [9.893, 8.965, 11.951], [3.4, 9.345, 14.166], [2.468, 4.589, 11.572], [2.989, 7.732, 15.183], [9.376, 0.873, 13.143], [1.291, 3.472, 14.456], [2.97, 3.388, 17.416], [4.036, 6.224, 13.991], [7.352, 7.497, 11.591], [0.842, 10.332, 17.083], [4.531, 10.234, 18.419], [2.21, 5.365, 14.333], [6.268, 4.547, 15.074], [6.136, 6.51, 13.963], [7.881, 6.79, 19.764], [7.968, 5.462, 18.238], [0.322, 1.893, 15.403], [4.072, 8.36, 18.418]]}, "run_times": ["melt and quench of 2 cells with the learned potential PET-MAD, 64 runs (163 atoms): 2,089 to 5,390 s each on 4 vCPUs (AMD EPYC, Intel Xeon).", "r²SCAN relaxation, 128 runs (163 atoms): 116 to 1,160 s each on 16 vCPUs (AMD EPYC, Intel Xeon).", "HSE06 single point, 4 runs (163 atoms): 442 to 1,558 s each on 16 vCPUs (AMD EPYC, Intel Xeon)."]}